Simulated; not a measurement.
{"title": "GeCl₄(g) → GeCl₃* + Cl*, at the two atoms of one dimer (bare Ge and bare Ge) on otherwise H-covered Si(001)-2×1", "sort": "dissociative adsorption", "process": "epitaxy on Si from the vapour, or its doping, pretreatment or contamination", "equation": "GeCl₄(g) → GeCl₃* + Cl*", "surface": "H-covered Si(001)-2×1: rows of dimers, eight to a cell. Each dangling bond bears H, except at the reacting site. The site is the two atoms of one dimer (Ge and Ge), which are bare. What it costs to uncover a site isn't counted. In the equation, * marks a group on the surface.", "molecules": ["germanium tetrachloride"], "series": [{"series": "dissociative adsorption, as the reaction changes (crystal: Si; face: (001)-2×1; cover of the other sites: H; at the two atoms of one dimer (bare Ge and bare Ge))", "what_changes": "the reaction", "here": "GeCl₄(g) → GeCl₃* + Cl*"}, {"series": "dissociative adsorption, as the site's atoms change (reaction: GeCl₄(g) → GeCl₃* + Cl*; crystal: Si; face: (001)-2×1; cover of the other sites: H; site: the two atoms of one dimer)", "what_changes": "the site's atoms", "here": "at the two atoms of one dimer (bare Ge and bare Ge)"}, {"series": "dissociative adsorption, as the site changes (reaction: GeCl₄(g) → GeCl₃* + Cl*; crystal: Si; face: (001)-2×1; cover of the other sites: H; site's atoms: Ge and Ge)", "what_changes": "the site", "here": "at the two atoms of one dimer (bare Ge and bare Ge)"}], "method": {"slab": "The slab has 7 atomic layers, and was built at the bulk's r²SCAN+rVV10 lattice constants. Its lowest two layers are held, as is the underside's ending of H. The top's reconstruction and cover were chosen, and weren't tested against others. For this record DFT relaxed all but the 64 held atoms of the slab's 158 (Ge₂Si₁₁₀H₄₆), in a periodic cell of 15.37 by 15.37 Å at 90° (2.36 nm²) that is 27.5 Å high.", "dft": "Plane-wave PAW DFT in our DFT code, with a cutoff of 510 eV (around which the plane waves fade out), the single k-point (0.25, 0.25), Gaussian smearing of 0.02 eV and a dipole correction. Each gas is one molecule in a box, at the same cutoff. Structures were converged on r²SCAN+rVV10's own forces, to 0.03 eV/Å unless a doubt says otherwise, by our optimiser, in which a learned potential only chooses the next point. Each energy is then a single point with a search for lower electronic states, magnetic ones included. The values in HSE06-D3(BJ), rev-vdW-DF2 and RPBE are such single points on r²SCAN+rVV10's structures, and not those methods' own minima or saddles. RPBE has no dispersion term, so can put a state that dispersion binds, as it does a large adsorbed molecule, far too high.", "search": "Paths were searched with the potential PET-MAD (PET-MAD-S 1.6, learned from r²SCAN without spin), with D3(BJ) added. From 2 choices of reacting atoms it relaxed 98 poses with the bonds half made, tried to climb from 4 of them to saddles, and drove the bonds from 10 other starts, and found 5 paths, repeats included. 3 of the lowest paths were then tried in DFT. The record gives one that runs downhill from the gas if there is one, and otherwise the lowest, preferring those without side reactions. Each saddle has a negative curvature in DFT, and was followed down on both sides. A lower path, or another reaction altogether, may exist. Any barrier between the gas and the path's start wasn't searched for in DFT.", "clusters": "A value “on a cluster” is the slab's in HSE06-D3(BJ), plus the named method's less HSE06-D3(BJ)'s on H12Cl4Ge3Si7, which is cut from each structure around the reacting atoms, with H on its 12 cut bonds. A gas is its own cluster. Those runs are our DFT code's, all-electron and scalar-relativistic, with the functionals in x2c-TZVPPall with added diffuse functions, and with no counterpoise correction. Whatever the cluster leaves out, such as most of a molecule's binding by dispersion, stays the hybrid's. As a test of the cut, the change from r²SCAN+rVV10 to HSE06-D3(BJ) in the barrier differs by 0.01 eV between cluster and slab, or 4% of that value.", "zero_point_terms": "They are harmonic, from the vibrations of 11 atoms at and around the reacting bonds, with all the others held. Each is for r²SCAN+rVV10's own states, and needn't suit a method whose value is between others.", "warnings": "The optimiser's points go through the program's interface for dynamics, which can warn of a trajectory's energy whenever the search jumps to an unrelated structure. A real change of electronic state at a given structure shows against its single point, and is then listed as a doubt."}, "known_errors": ["This sort of step missed our check against measurements. Against 3 measured activation energies of hydrides' and HCl's sticking on Si(001) and Ge(001), with zero-point terms added and the lowest of our mechanisms for each, r²SCAN+rVV10 was off by 0.33 eV on average (98% of their mean size), and too low in each. On the same structures the error was 0.26 eV (77%) in HSE06-D3(BJ), 0.21 eV (62%) in rev-vdW-DF2, 0.19 eV (57%) in RPBE. An apparent activation energy of sticking is only a rough measure of the saddle's energy from the gas.", "In 94 random steps of this kind, a second search with two to four times the tries found a path more than 0.1 eV lower, or one with no barrier, in 6, where barriers averaged 1.0 eV. Six slower ones hadn't ended, and neither search can find a mechanism that wasn't among its routes.", "On our structures, mostly of non-metals, VASP's single points repeated 133 of r²SCAN+rVV10's barriers to 0.008 eV on average (1% of their mean size), and 159 reaction energies to 0.012 eV (1%). A finer k-mesh moved such values by under 0.01 eV on average (under 1%), and by 0.17 eV at most.", "Energies are electronic ones, extrapolated to no smearing, with no zero-point, thermal or entropy terms and no spin–orbit coupling. They hold for this slab and coverage, and the slab's size wasn't varied for this case."], "reacting_bonds": {"site_and_mechanism": "GeCl₃ goes to a surface Ge atom and Cl to the other", "bonds_to_form": ["Ge159–Ge12", "Cl160–Ge11"], "bonds_to_break": ["Ge159–Cl160"]}, "outcome": "One saddle was found on the path.", "values": [{"quantity": "barrier", "definition": "The energy of the saddle less that of the path's start.", "eV": {"r²SCAN+rVV10": 0.19, "HSE06-D3(BJ)": 0.2, "rev-vdW-DF2": 0.16, "RPBE": 0.26, "ωB97M-V on a cluster": 0.29}, "agreement": "The slab's 3 methods with dispersion span 0.04 eV, or 21% of r²SCAN+rVV10's value.", "zero_point_term_to_add_eV": {"r²SCAN+rVV10": -0.01}}, {"quantity": "saddle's energy from the gas", "definition": "The energy of the saddle less that of the reactants apart. It's negative where the saddle lies below the gas's level.", "eV": {"r²SCAN+rVV10": -0.25, "HSE06-D3(BJ)": -0.38, "rev-vdW-DF2": -0.26, "RPBE": 0.47, "ωB97M-V on a cluster": -0.28}, "agreement": "The slab's 3 methods with dispersion agree on the sign, and span 0.13 eV, or 52% of r²SCAN+rVV10's value. RPBE, without dispersion, has the opposite sign to r²SCAN+rVV10.", "zero_point_term_to_add_eV": {"r²SCAN+rVV10": 0.0}}, {"quantity": "reverse barrier", "definition": "The energy of the saddle less that of the path's end.", "eV": {"r²SCAN+rVV10": 2.32, "HSE06-D3(BJ)": 2.42, "rev-vdW-DF2": 2.1, "RPBE": 1.87, "ωB97M-V on a cluster": 2.46}, "agreement": "The slab's 3 methods with dispersion span 0.32 eV, or 14% of r²SCAN+rVV10's value.", "zero_point_term_to_add_eV": {"r²SCAN+rVV10": -0.02}}, {"quantity": "largest rise", "definition": "Each method's own largest rise from one state to a later one, between the reactants and the products, among the states that it calculated. In r²SCAN+rVV10 it's from the path's start to the saddle.", "eV": {"r²SCAN+rVV10": 0.19, "HSE06-D3(BJ)": 0.2, "rev-vdW-DF2": 0.16, "RPBE": 0.47, "ωB97M-V on a cluster": 0.29}, "agreement": "The slab's 3 methods with dispersion span 0.04 eV, or 21% of r²SCAN+rVV10's value.", "zero_point_term_to_add_eV": {"r²SCAN+rVV10": -0.01}}, {"quantity": "adsorption energy", "definition": "The energy of the path's start less that of the reactants apart. It's negative where the gas binds, before it reacts. Only places near the reacting sites were searched.", "eV": {"r²SCAN+rVV10": -0.44, "HSE06-D3(BJ)": -0.58, "rev-vdW-DF2": -0.43, "RPBE": 0.21, "ωB97M-V on a cluster": -0.57}, "agreement": "The slab's 3 methods with dispersion agree on the sign, and span 0.15 eV, or 34% of r²SCAN+rVV10's value. RPBE, without dispersion, has the opposite sign to r²SCAN+rVV10.", "zero_point_term_to_add_eV": {"r²SCAN+rVV10": 0.01}}, {"quantity": "reaction energy", "definition": "The energy of the path's end less that of the reactants apart. It's negative where the step releases energy. The product is the minimum in which this path ends, and may not be the lowest.", "eV": {"r²SCAN+rVV10": -2.57, "HSE06-D3(BJ)": -2.81, "rev-vdW-DF2": -2.36, "RPBE": -1.4, "ωB97M-V on a cluster": -2.74}, "agreement": "The slab's 3 methods with dispersion agree on the sign, and span 0.45 eV, or 18% of r²SCAN+rVV10's value. RPBE, without dispersion, has the same sign as r²SCAN+rVV10.", "zero_point_term_to_add_eV": {"r²SCAN+rVV10": 0.02}}], "rate_constants": {"about": "log₁₀ of rates in s⁻¹ over one saddle at one site, by harmonic transition-state theory. Each takes its method's energies, and r²SCAN+rVV10's quantum vibrations of the atoms that the zero-point terms cover, with those under 50 cm⁻¹ raised to that. The spread is that of the methods with dispersion. It isn't the whole error, since tunnelling, other paths, anharmonic motion and the other atoms' entropy are left out. None is given where a barrier is too low for the theory, or from a molecule that the method binds by under 3kT. They haven't been checked against measurements, and aren't rates of growth or etching.", "tables": [{"of": "From the gas over the saddle. It's for a free site and an ideal gas at 1 Torr, and holds while adsorbed molecules mostly desorb again. None is given where they would mostly fill the site.", "rates": [{"celsius": 400, "log10_per_second": {"r²SCAN+rVV10": 2.8, "HSE06-D3(BJ)": 3.8, "rev-vdW-DF2": 2.9, "RPBE": -2.6, "ωB97M-V on a cluster": 3.0}, "spread_in_decades": 1.0}, {"celsius": 600, "log10_per_second": {"r²SCAN+rVV10": 2.6, "HSE06-D3(BJ)": 3.4, "rev-vdW-DF2": 2.6, "RPBE": -1.6, "ωB97M-V on a cluster": 2.8}, "spread_in_decades": 0.8}, {"celsius": 800, "log10_per_second": {"r²SCAN+rVV10": 2.5, "HSE06-D3(BJ)": 3.1, "rev-vdW-DF2": 2.5, "RPBE": -0.9, "ωB97M-V on a cluster": 2.6}, "spread_in_decades": 0.6}, {"celsius": 1000, "log10_per_second": {"r²SCAN+rVV10": 2.4, "HSE06-D3(BJ)": 3.0, "rev-vdW-DF2": 2.5, "RPBE": -0.4, "ωB97M-V on a cluster": 2.6}, "spread_in_decades": 0.6}]}, {"of": "From the path's start over the saddle. The molecule can desorb instead, so this doesn't rank gases by how readily they react.", "rates": [{"celsius": 400, "log10_per_second": {"r²SCAN+rVV10": 10.8, "HSE06-D3(BJ)": 10.8, "rev-vdW-DF2": 11.0, "RPBE": null, "ωB97M-V on a cluster": 10.1}, "spread_in_decades": 0.9}, {"celsius": 600, "log10_per_second": {"r²SCAN+rVV10": 11.2, "HSE06-D3(BJ)": 11.1, "rev-vdW-DF2": 11.3, "RPBE": null, "ωB97M-V on a cluster": 10.6}, "spread_in_decades": 0.7}, {"celsius": 800, "log10_per_second": {"r²SCAN+rVV10": 11.4, "HSE06-D3(BJ)": 11.3, "rev-vdW-DF2": 11.5, "RPBE": null, "ωB97M-V on a cluster": 10.9}, "spread_in_decades": 0.6}, {"celsius": 1000, "log10_per_second": {"r²SCAN+rVV10": 11.5, "HSE06-D3(BJ)": 11.5, "rev-vdW-DF2": 11.6, "RPBE": null, "ωB97M-V on a cluster": 11.1}, "spread_in_decades": 0.5}]}, {"of": "Backwards from the path's end over the saddle.", "rates": [{"celsius": 400, "log10_per_second": {"r²SCAN+rVV10": -4.7, "HSE06-D3(BJ)": -5.4, "rev-vdW-DF2": -3.0, "RPBE": -1.3, "ωB97M-V on a cluster": -5.7}, "spread_in_decades": 2.7}, {"celsius": 600, "log10_per_second": {"r²SCAN+rVV10": -0.7, "HSE06-D3(BJ)": -1.3, "rev-vdW-DF2": 0.6, "RPBE": 1.9, "ωB97M-V on a cluster": -1.5}, "spread_in_decades": 2.1}, {"celsius": 800, "log10_per_second": {"r²SCAN+rVV10": 1.8, "HSE06-D3(BJ)": 1.3, "rev-vdW-DF2": 2.9, "RPBE": 3.9, "ωB97M-V on a cluster": 1.2}, "spread_in_decades": 1.7}, {"celsius": 1000, "log10_per_second": {"r²SCAN+rVV10": 3.5, "HSE06-D3(BJ)": 3.1, "rev-vdW-DF2": 4.4, "RPBE": 5.3, "ωB97M-V on a cluster": 3.0}, "spread_in_decades": 1.4}]}]}, "states": {"about": "All of these are r²SCAN+rVV10's, unless a key names another method. An atom's number is its place in the cell, and a bonded neighbour is any atom within about 1.3 times the sum of the covalent radii, which at a saddle can be a mere contact. Energies count from the surface before the step, with any arriving gas far away. An imaginary wavenumber is from DFT's curvature along a direction that the optimiser's model gave, so its size is a lower limit. Bader's charges are left out where their basins were doubtful, and on a slab with covalent bonds between like atoms, where their signs can mislead. Löwdin's are on another scale, and are too positive by the electrons that their orbitals miss, as their mean shows. A slab's gap and edges are those of the whole thin slab at its k-points, surface states and underside included, so they aren't the material's own. Those points omit Γ, so they can overstate even the slab's gap, and serve only to compare states. Where a molecule has no bound empty level, its LUMO is a state of its box. The dipole is the whole cell's, and is positive where its positive end is on top.", "in_order": [{"state": "the surface before the step", "is": "a minimum", "bonded_neighbours_Å": {"Ge11": "Si23 2.38, Si27 2.38, Ge12 2.48", "Ge12": "Si24 2.47, Si28 2.47, Ge11 2.48"}, "loewdin_charges_e": {"Ge11": 0.19, "Ge12": -0.16, "mean of all atoms": 0.04}, "gap_eV": {"r²SCAN+rVV10": 1.22, "HSE06-D3(BJ)": 1.64}, "band_edges_from_the_vacuum_eV": {"r²SCAN+rVV10": {"highest_filled": -5.28, "lowest_empty": -4.06}, "HSE06-D3(BJ)": {"highest_filled": -5.48, "lowest_empty": -3.83}}, "dipole_e_Å": 0.16}, {"state": "the arriving gas", "is": "a molecule of GeCl₄", "lengths_Å": {"Ge159–Cl160": 2.11}, "bonded_neighbours_Å": {"Ge159": "Cl160 2.11, Cl161 2.11, Cl162 2.11, Cl163 2.11", "Cl160": "Ge159 2.11"}, "loewdin_charges_e": {"Ge159": 1.06, "Cl160": -0.19, "mean of all atoms": 0.06}, "homo_lumo_gap_eV": {"r²SCAN+rVV10": 5.29, "HSE06-D3(BJ)": 6.33}}, {"state": "the path's start", "is": "a minimum", "energy_eV": -0.44, "lengths_Å": {"Ge159–Ge12": 4.24, "Cl160–Ge11": 3.0, "Ge159–Cl160": 2.15}, "bonded_neighbours_Å": {"Ge11": "Si23 2.38, Si27 2.38, Ge12 2.50", "Ge12": "Si24 2.47, Si28 2.47, Ge11 2.50", "Ge159": "Cl161 2.11, Cl163 2.11, Cl162 2.11, Cl160 2.15", "Cl160": "Ge159 2.15"}, "loewdin_charges_e": {"Ge11": 0.17, "Ge12": -0.19, "Ge159": 1.04, "Cl160": -0.15, "mean of all atoms": 0.04}, "gap_eV": {"r²SCAN+rVV10": 1.41, "HSE06-D3(BJ)": 1.84}, "dipole_e_Å": 0.38}, {"state": "the saddle", "is": "a saddle", "energy_eV": -0.25, "lengths_Å": {"Ge159–Ge12": 3.4, "Cl160–Ge11": 2.57, "Ge159–Cl160": 2.24}, "angles_deg": {"Cl160–Ge159–Ge12": 81, "Ge159–Cl160–Ge11": 104}, "imaginary_wavenumber_per_cm": 87, "bonded_neighbours_Å": {"Ge11": "Si27 2.38, Si23 2.38, Ge12 2.49, Cl160 2.57", "Ge12": "Si24 2.45, Si28 2.45, Ge11 2.49", "Ge159": "Cl161 2.13, Cl163 2.13, Cl162 2.14, Cl160 2.24", "Cl160": "Ge159 2.24, Ge11 2.57"}, "loewdin_charges_e": {"Ge11": 0.18, "Ge12": -0.21, "Ge159": 0.97, "Cl160": -0.11, "mean of all atoms": 0.04}, "gap_eV": {"r²SCAN+rVV10": 1.08, "HSE06-D3(BJ)": 1.56}, "dipole_e_Å": 0.1}, {"state": "the path's end", "is": "a minimum", "energy_eV": -2.57, "lengths_Å": {"Ge159–Ge12": 2.43, "Cl160–Ge11": 2.18, "Ge159–Cl160": 4.49}, "bonded_neighbours_Å": {"Ge11": "Cl160 2.18, Si23 2.39, Si27 2.39, Ge12 2.51", "Ge12": "Si28 2.39, Si24 2.39, Ge159 2.43, Ge11 2.51", "Ge159": "Cl162 2.14, Cl163 2.17, Cl161 2.17, Ge12 2.43", "Cl160": "Ge11 2.18"}, "loewdin_charges_e": {"Ge11": 0.29, "Ge12": -0.07, "Ge159": 0.8, "Cl160": -0.25, "mean of all atoms": 0.04}, "gap_eV": {"r²SCAN+rVV10": 1.97, "HSE06-D3(BJ)": 2.43}, "dipole_e_Å": -0.37}]}, "structures": {"about": "Positions in Å of the reacting groups and the atoms that hold them, with the vacuum along +z. The slab is periodic in its plane, so two bonded atoms may be printed a cell apart. The minima and saddles are r²SCAN+rVV10's.", "the path's start": "Ge11 8.72 7.69 14.68; Ge12 11.12 7.69 15.40; Si23 7.79 5.71 13.74; Si24 11.42 5.83 13.81; Si27 7.79 9.67 13.74; Si28 11.42 9.55 13.81; Ge159 8.43 7.70 18.68; Cl160 6.97 7.70 17.11; Cl161 9.61 9.44 18.50; Cl162 7.41 7.71 20.52; Cl163 9.59 5.95 18.51", "the saddle": "Ge11 8.61 7.69 14.71; Ge12 11.02 7.69 15.33; Si23 7.77 5.68 13.74; Si24 11.43 5.80 13.82; Si27 7.77 9.69 13.74; Si28 11.43 9.57 13.82; Ge159 9.54 7.69 18.39; Cl160 7.71 7.70 17.11; Cl161 10.58 9.55 18.40; Cl162 8.54 7.69 20.29; Cl163 10.56 5.82 18.39", "the path's end": "Ge11 8.33 7.69 14.96; Ge12 10.84 7.69 14.96; Si23 7.78 5.70 13.74; Si24 11.44 5.71 13.76; Si27 7.78 9.67 13.74; Si28 11.44 9.67 13.76; Ge159 11.98 7.69 17.11; Cl160 7.49 7.69 16.97; Cl161 13.31 9.41 17.24; Cl162 10.80 7.71 18.90; Cl163 13.29 5.98 17.27"}, "run_times": ["relaxations with the learned potential PET-MAD and D3(BJ) (158 atoms): 49 s on 8 vCPUs (AMD EPYC).", "search for the step's paths with the learned potential PET-MAD and D3(BJ) (163 atoms): 3,057 s on 16 vCPUs (Intel Xeon).", "r²SCAN+rVV10 relaxation in our DFT code, with the learned potential PET-MAD choosing the steps, 3 runs (158 to 163 atoms): 65 to 147 s each on 16 vCPUs (AMD EPYC, Intel Xeon).", "r²SCAN+rVV10 single point in our DFT code, with a search for lower electronic states, 6 runs (158 to 163 atoms): 97 to 211 s each on 16 vCPUs (AMD EPYC).", "r²SCAN+rVV10 relaxation of a molecule in our DFT code, with the learned potential PET-MAD choosing the steps (5 atoms): 18 s on 8 vCPUs (AMD EPYC).", "r²SCAN+rVV10 single point of a molecule in our DFT code, with a search for lower electronic states (5 atoms): 20 s on 8 vCPUs (AMD EPYC).", "r²SCAN+rVV10 search for saddles and their ends in our DFT code, with the learned potential PET-MAD choosing the steps (163 atoms): 1,146 s on 16 vCPUs (AMD EPYC).", "rev-vdW-DF2 single point of a molecule in our DFT code, with a search for lower electronic states (5 atoms): 14 s on 8 vCPUs (AMD EPYC).", "RPBE single point of a molecule in our DFT code, with a search for lower electronic states (5 atoms): 8 s on 8 vCPUs (AMD EPYC).", "HSE06-D3(BJ) single point of a molecule in our DFT code, with a search for lower electronic states (5 atoms): 18 s on 8 vCPUs (AMD EPYC).", "rev-vdW-DF2 single point in our DFT code, with a search for lower electronic states (158 atoms): 64 s on 16 vCPUs (AMD EPYC).", "RPBE single point in our DFT code, with a search for lower electronic states (158 atoms): 59 s on 16 vCPUs (AMD EPYC).", "HSE06-D3(BJ) single point in our DFT code, with a search for lower electronic states (158 atoms): 24 s on one H200.", "rev-vdW-DF2 single points on 3 structures in our DFT code, with a search for lower electronic states (163 atoms): 362 s on 16 vCPUs (AMD EPYC).", "RPBE single points on 3 structures in our DFT code, with a search for lower electronic states (163 atoms): 270 s on 16 vCPUs (AMD EPYC).", "HSE06-D3(BJ) single points on 3 structures in our DFT code, with a search for lower electronic states (163 atoms): 62 s on one H200.", "r²SCAN+rVV10 force constants by finite differences in our DFT code, 4 runs (158 to 163 atoms): 391 to 1,765 s each on 16 vCPUs (AMD EPYC, Intel Xeon).", "r²SCAN+rVV10 force constants by finite differences in our DFT code (5 atoms): 67 s on 8 vCPUs (AMD EPYC).", "single points of a molecule or a capped cluster in HSE06-D3(BJ), ωB97M-V, r²SCAN+rVV10, in a triple-zeta basis, in our DFT code, 2 runs (5 to 21 atoms): 5 to 14 s each on 8 vCPUs (AMD EPYC).", "single points of a molecule or a capped cluster in HSE06-D3(BJ), ωB97M-V, r²SCAN+rVV10, in a triple-zeta basis, in our DFT code, 3 runs (26 atoms): 39 to 44 s each on 16 vCPUs (AMD EPYC)."]}